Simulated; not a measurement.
{"formula": "C14H16CdN2O6S", "space_group": "C2/c", "property": "Bader charges", "method": {"name": "r²SCAN+rVV10, with Bader's analysis of the density", "program": "our DFT code", "known_error": "In our tests on over 100 crystals, our DFT code's and VASP's mean charges of an element differed by 0.01 e in the median, and by about 0.3 e at most, in perchlorates, where our DFT code's match a calculation with all the electrons."}, "notes": ["Sites are numbered by element in the order of the structure's list, and are given only where an element's atoms differ by 0.05 e or more.", "A Bader charge is not an oxidation state: in a salt it's usually smaller, and in an alloy it also counts how the atoms share the space.", "Our own script averages the atoms' charges, and gives any maximum of the density on a bond between two like atoms of a non-metal or metalloid to those atoms.", "The remaining notes are on the crystal's structure and ground state.", "The gap in r²SCAN+rVV10 is typically 20 to 30% too narrow, by our tests."], "structure": {"cell": {"a": 15.131, "b": 14.7, "c": 6.91, "beta": 111.23}, "sites": [["N", "8f", 0.0925, 0.1652, 0.2535], ["H", "8f", 0.0802, 0.1466, 0.7463], ["H", "8f", 0.0991, 0.4178, 0.1344], ["H", "8f", 0.0893, 0.4708, 0.3219], ["H", "8f", 0.1919, 0.2844, 0.0842], ["H", "8f", 0.1992, 0.2555, 0.7309], ["H", "8f", 0.2161, 0.3027, 0.3485], ["H", "8f", 0.2002, 0.4126, 0.7534], ["H", "8f", 0.2221, 0.0613, 0.7514], ["Cd", "4e", 0, 0.2931, 0.25], ["C", "8f", 0.0447, 0.0828, 0.7491], ["C", "8f", 0.0479, 0.0851, 0.2512], ["C", "8f", 0.0926, 0.0006, 0.25], ["C", "8f", 0.1798, 0.1653, 0.2484], ["C", "8f", 0.1855, 0.0023, 0.2511], ["C", "8f", 0.2255, 0.2541, 0.2385], ["C", "8f", 0.2288, 0.0839, 0.2493], ["O", "8f", 0.0326, 0.3007, 0.6133], ["O", "8f", 0.0794, 0.4173, 0.8802], ["O", "8f", 0.1046, 0.4105, 0.2805], ["S", "4e", 0, 0.6418, 0.25]], "relaxed_in": "r²SCAN+rVV10", "starting_structure": "a measured one from the Crystallography Open Database"}, "values": {"mean_charges_e": {"N": -1.33, "H": 0.22, "Cd": 1.38, "C": 0.14, "O": -1.37, "S": 4.06}, "charges_of_unlike_sites_e": {"H1": 0.09, "H2": 0.64, "H3": 0.64, "H4": 0.05, "H5": 0.06, "H6": 0.07, "H7": 0.12, "H8": 0.08, "C1": -0.02, "C2": 0.52, "C3": 0.0, "C4": 0.57, "C5": -0.03, "C6": -0.05, "C7": -0.01, "O1": -1.42, "O2": -1.43, "O3": -1.26}, "mean_basin_volumes_Å3": {"N": 13.8, "H": 4.9, "Cd": 15.3, "C": 9.5, "O": 16.7, "S": 3.6}}, "ground_state": {"method": "r²SCAN+rVV10", "program": "our DFT code", "energy_above_hull_meV_per_atom": 149, "magnetic_order": "none"}, "run_times": {"this_property": ["Our DFT code, r²SCAN+rVV10 single point with Bader charges (80 atoms, 75 k-points): 69 s on 16 vCPUs (AMD EPYC)."]}}